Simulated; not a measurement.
{"formula": "C12H8CuN2O4", "space_group": "Cc", "property": "band gap and magnetic moments under pressure", "method": {"name": "r²SCAN+rVV10, from cells of slightly less and more volume with the shape and atoms relaxed, at 0 K", "program": "dft", "known_error": "In our tests of r²SCAN on nine mostly stiff crystals without moments, the gap's dE/d ln V was on average 1.0 eV from the measured one and its dE/dP 7 meV per GPa, though a soft crystal's error per GPa can be many times that, and those tests say nothing of a magnet's slopes."}, "notes": ["The remaining notes are on the crystal's structure and ground state.", "r²SCAN binds monovalent Cu in oxides too weakly against divalent Cu and the metal, by about 0.1 eV for each Cu atom in our test against measurement. So it makes Cu₂O unstable against CuO and Cu, though the real one is stable.", "Without a U, the gap in r²SCAN+rVV10 of a compound with moments on an open d shell can be several times too narrow.", "r²SCAN+rVV10 can choose the wrong magnetic order, or give one to a crystal that really has none."], "caution": "Some of these results are doubtful; see the notes after them.", "values": {"gap_slope_with_pressure_meV_per_GPa": -24.2, "gap_slope_with_log_volume_eV": 0.24, "least_direct_gap_slope_with_log_volume_eV": 0.06, "log_moment_slope_with_log_volume": null, "hydrostatic_bulk_modulus_GPa": 9.7}, "structure": {"cell": {"a": 4.871, "b": 24.579, "c": 11.019, "beta": 96.58}, "sites": [["N", "4a", 0, 0.0554, 0], ["N", "4a", 0.1854, 0.325, 0.2808], ["H", "4a", 0.0488, 0.462, 0.7097], ["H", "4a", 0.1972, 0.4994, 0.9448], ["H", "4a", 0.2291, 0.277, 0.7913], ["H", "4a", 0.2976, 0.2544, 0.0309], ["H", "4a", 0.326, 0.1058, 0.0641], ["H", "4a", 0.387, 0.4281, 0.093], ["H", "4a", 0.404, 0.1922, 0.9019], ["H", "4a", 0.4555, 0.337, 0.1533], ["Cu", "4a", 0.3368, 0.3865, 0.3859], ["C", "4a", 0.2052, 0.2651, 0.1123], ["C", "4a", 0.2339, 0.0226, 0.6633], ["C", "4a", 0.2345, 0.066, 0.0725], ["C", "4a", 0.2926, 0.3109, 0.179], ["C", "4a", 0.3552, 0.0655, 0.7514], ["C", "4a", 0.3577, 0.028, 0.1542], ["C", "4a", 0.3831, 0.4938, 0.5065], ["C", "4a", 0.3912, 0.2526, 0.7589], ["C", "4a", 0.3893, 0.3167, 0.5813], ["C", "4a", 0.4882, 0.2062, 0.8206], ["C", "4a", 0.4915, 0.4667, 0.0875], ["C", "4a", 0.5001, 0.2675, 0.6523], ["O", "4a", 0.0183, 0.1711, 0.9898], ["O", "4a", 0.1093, 0.4413, 0.2912], ["O", "4a", 0.186, 0.3408, 0.6123], ["O", "4a", 0.2056, 0.1036, 0.7779]], "relaxed_in": "r²SCAN+rVV10", "starting_structure": "a measured one from the Crystallography Open Database"}, "ground_state": {"method": "r²SCAN+rVV10", "program": "dft", "energy_above_hull_meV_per_atom": 248, "band_gap_eV": 1.86, "magnetic_order": "antiferromagnetic", "kind_of_order_is_decided_in_this_method": false}, "notes_on_the_results": {"notes": ["With 2% less and more volume (steps of 0.02 in ln V), and the shape and atoms relaxed, in the same magnetic order, the pressure changes by +0.21 and −0.18 GPa, which is a bulk modulus of 9.7 GPa. Each 1% of volume changes a by 0.67%, b by −0.15% and c by 0.59%, and the angles too.", "The r²SCAN+rVV10 gap changes by −5 meV when squeezed and by +4 meV when stretched, so dE/d ln V is 0.24 eV and dE/dP is −24.2 meV per GPa.", "The least direct gap changes by −2 meV when squeezed and by +1 meV when stretched, so its dE/d ln V is 0.06 eV and its dE/dP is −6.5 meV per GPa.", "The moments are too weak for a slope, at 0.045 μB per atom. From the squeezed cell to the stretched one, the integral of the spin density's size is 0.045, 0.045 and 0.045 μB per atom.", "A slope of under 1 eV in the volume is within the method's error, so even its sign is unsure.", "The remaining notes are on the crystal's structure and ground state.", "The magnetic order is undecided, since the lowest states are too close to rank with confidence.", "The gap depends on the order: in r²SCAN+rVV10 and on the same k-points, another state, with a net moment of 1.0 μB per formula unit, has a gap that is 0.07 eV narrower."]}, "run_times": {"this_property": ["r²SCAN+rVV10 relaxation in a fixed cell, 9 runs (54 atoms, 81 k-points, spin-polarised): from 4.6 min (4 steps) to 14 min (7 steps) on 16 vCPUs (Intel Xeon), summing to 69 min.", "r²SCAN+rVV10 single point with band energies, 3 runs (54 atoms, 81 k-points, bands at 39 k-points, spin-polarised): 2.3 to 4.1 min each on 16 vCPUs (Intel Xeon), summing to 9.6 min.", "Together these used 21 vCPU-hours."]}}